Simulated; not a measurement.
{"formula": "TaCo3B2", "space_group": "Imma", "property": "magnetic ground state among collinear orders", "method": {"name": "r²SCAN", "program": "dft", "known_error": "On metals of V to Ni other than oxides and halides in our tests, it told rightly whether a magnet has a net moment or is an antiferromagnet in 82 of 96, made strong magnets' net moments 14% too large on average, and gave moments to 13 of 22 that have no magnetic order. Its competing phases and elements may have used one too. Put on one zero, their energies agreed within 0.13 meV per atom in nine of ten, but about one magnetic run in fifty ended in another state."}, "notes": ["The moments are spins alone, and a site's is that within a sphere whose radius is about 0.4 of its atom's shortest bond.", "A label such as Co1 counts that element's sites, in the structure's order.", "The values with spin–orbit coupling rest on a further run, with no atom moved and the spins started along c. All the others leave it out.", "r²SCAN puts the magnetic metals Cr, Fe and Co too low in energy beside many of their compounds, so one that has been made can seem unstable, most of all where that element is among its competing phases.", "Plain r²SCAN's moments in the antiferromagnetic metals that we tested were about right where the measured ones are large, but 1 to 2 μB too high where those are about 2 μB or less. Plain r²SCAN also gives moments, small or large, to many metals that have no magnetic order."], "caution": "Some of these results are doubtful; see the notes after them.", "values": {"magnetic_order": "antiferromagnetic", "kind_of_order_is_decided_in_this_method": true, "net_moment_μB_per_formula_unit": 0.0, "site_moments_μB": {"Ta": [0.04, -0.04], "Co1": [0.85, -0.85]}, "with_spin_orbit": {"sizes_of_spin_moments_μB": {"Co": {"from": 0.0, "to": 0.82}}}, "without_it_on_the_same_k_points": {"sizes_of_spin_moments_μB": {"Co": {"from": 0.0, "to": 0.83}}}, "list_of_orders": [{"order": "the ground state's order (spins opposed in none of the Co1–Co1 pairs at 2.97 Å, all at 4.72 Å and none at 4.75 Å)", "energy_meV_per_magnetic_atom": -16.1}, {"order": "spins opposed in none of the Co1–Co1 pairs at 2.97 Å, half at 4.72 Å and all at 4.75 Å", "energy_meV_per_magnetic_atom": -3.8}, {"order": "parallel spins (0.7 μB on Co)", "energy_meV_per_magnetic_atom": 0}, {"order": "spins opposed in half of the Co1–Co1 pairs at 2.97 Å, half at 4.72 Å and all at 4.75 Å (0.6 μB on Co)", "energy_meV_per_magnetic_atom": 20}]}, "structure": {"cell": {"a": 5.959, "b": 8.168, "c": 4.747}, "sites": [["Ta", "4e", 0, 0.25, 0.7365], ["Co", "4c", 0.25, 0.25, 0.25], ["Co", "8f", 0.2087, 0, 0], ["B", "8h", 0, 0.0632, 0.3193]], "relaxed_in": "r²SCAN", "starting_structure": "a calculated one, made by putting other elements into a structure from the Materials Project or the Crystallography Open Database and relaxing it with the learned potential PET-OMat"}, "ground_state": {"method": "r²SCAN", "program": "dft", "energy_above_hull_meV_per_atom": 39}, "notes_on_the_results": {"notes": ["By their coarse meshes of k-points, the list's energies can be several meV off.", "Spins are parallel out to 2.98 Å, and opposed in all of the Co1–Co1 pairs at 4.72 Å and in none at 4.75 Å. The spins form alternating (010) layers, 4.1 Å apart.", "This is the lowest state found from nine collinear starts. The list's distances and energies, per magnetic atom, are from rougher runs with fewer k-points, on the structure relaxed from parallel spins. With the two compared states relaxed and with the full k-points, this state lies 16.2 meV per magnetic atom below parallel spins. The list leaves out further states, from +26 up. The atoms that count as magnetic here are 1/3 of the Co."]}}